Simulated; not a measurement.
{"formula": "LiPtH2F8", "space_group": "P-1", "property": "electric field gradients and quadrupole couplings", "method": {"name": "r²SCAN+rVV10", "program": "dft", "known_error": "In our tests on 74 crystals, none a known magnet or with a U, 83 quadrupole couplings lay typically 10% from the measured ones, but small ones can be far off, and in four salts with nearly degenerate d orbitals Fe's Mössbauer splittings were mostly 1.6 to 3 times too large."}, "notes": ["The gradients are for atoms at rest. Vzz is the tensor's principal value of largest size. A coupling is the size of eQVzz/h, for the isotope's tabulated quadrupole moment Q (Stone, IAEA, INDC(NDS)-0833, 2021). A site's number counts its element's sites in the structure's order.", "Spin–orbit coupling is left out, which can move the gradients at and beside Pt. In our tests it moved some heavy elements' by next to nothing, and Bi's in Bi₂Se₃ by over half.", "The gradients are those of the magnetic state, whose order, uneven filling of the orbitals or slight distortion can give a site a gradient or an asymmetry that the structure's symmetry forbids. Where it makes a site's atoms differ, the largest is given. An NQR line leaves out the hyperfine field of that order, which would split it.", "Our tests had no ²H.", "The remaining notes are on the crystal's structure and ground state.", "Without a U, the gap in r²SCAN+rVV10 of a compound with moments on an open d shell can be several times too narrow.", "The magnetic orders were compared without spin–orbit coupling, which is strong on Pt, and can change which is lowest.", "r²SCAN+rVV10 can choose the wrong magnetic order, or give one to a crystal that really has none."], "caution": "The crystal's structure or ground state is in some doubt; see the notes after the results.", "values": {"sites": {"Li": {"Vzz_1e21_V_per_m2": -0.092, "asymmetry": 0.63, "Vzz_axis": "towards a neighbouring F", "isotope": "7Li", "quadrupole_coupling_size_MHz": 0.089, "highest_NQR_line_MHz": 0.047}, "Pt": {"Vzz_1e21_V_per_m2": null}, "H": {"Vzz_1e21_V_per_m2": 3.69, "asymmetry": 0.01, "isotope": "2H", "quadrupole_coupling_size_MHz": 0.255, "highest_NQR_line_MHz": 0.192}, "F1": {"Vzz_1e21_V_per_m2": 22.8, "asymmetry": 0.12}, "F2": {"Vzz_1e21_V_per_m2": 21.1, "asymmetry": 0.3}, "F3": {"Vzz_1e21_V_per_m2": 20.4, "asymmetry": 0.64}, "F4": {"Vzz_1e21_V_per_m2": 22.4, "asymmetry": 0.08}}}, "structure": {"cell": {"a": 4.498, "b": 4.806, "c": 6.087, "alpha": 81.93, "beta": 89.05, "gamma": 89.45}, "sites": [["Li", "1a", 0, 0, 0], ["Pt", "1b", 0, 0, 0.5], ["H", "2i", 0.2541, 0.4924, 0.8543], ["F", "2i", 0.2277, 0.8187, 0.7484], ["F", "2i", 0.228, 0.8603, 0.2757], ["F", "2i", 0.2429, 0.317, 0.4787], ["F", "2i", 0.2597, 0.3221, 0.9544]], "relaxed_in": "r²SCAN+rVV10", "starting_structure": "a calculated one from the Alexandria database"}, "ground_state": {"method": "r²SCAN+rVV10", "program": "dft", "energy_above_hull_meV_per_atom": 27, "magnetic_order": "ferromagnetic", "kind_of_order_is_decided_in_this_method": false}, "notes_on_the_results": {"notes": ["In 10²¹ V/m², Vzz comes out as −23.8 (asymmetry 0.52) at Pt. That isn't given as a value, since it's what is left of large parts that cancel, on which our codes have disagreed.", "The remaining notes are on the crystal's structure and ground state.", "The magnetic order is undecided, since the lowest states are too close to rank with confidence."]}, "run_times": {"this_property": ["r²SCAN+rVV10 single point with electric field gradients (12 atoms, 320 k-points, spin-polarised): 2.3 min on 16 vCPUs (Intel Xeon)."]}}